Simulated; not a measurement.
{"formula": "CaNiF5", "space_group": "P2_1/c", "property": "refractive index and optical absorption", "method": {"name": "r²SCAN+U by independent particles, moved to HSE06's gap, without excitons, local fields, phonons or spin–orbit coupling", "program": "dft", "known_error": "We have no test on magnets, and in our tests on 54 other crystals with direct gaps over 1.2 eV, it missed the refractive index measured below the gap by 3% on average."}, "notes": ["The onsets share the error of HSE06's gap. In our tests on 44 magnetic insulators of 3d metals, HSE06 missed the measured gap, mostly an edge of absorption, by 0.7 eV on average, and was usually too wide.", "Coordinates of k are in the reciprocal axes of the conventional cell.", "The remaining notes are on the crystal's structure and ground state.", "In our tests on five chlorides and bromides, the gap in r²SCAN with a U was up to 1.5 eV too narrow. We have tested no fluoride, whose gap may be several eV too narrow.", "r²SCAN+U can choose the wrong magnetic order, or give one to a crystal that really has none."], "caution": "Some of these results are doubtful; see the notes after them.", "structure": {"cell": {"a": 5.273, "b": 9.802, "c": 7.739, "beta": 111.11}, "sites": [["Ca", "4e", 0.0325, 0.0216, 0.2574], ["Ni", "4e", 0.3723, 0.2461, 0.5955], ["F", "4e", 0.0858, 0.1272, 0.5495], ["F", "4e", 0.1373, 0.1126, 0.0049], ["F", "4e", 0.3457, 0.6417, 0.3655], ["F", "4e", 0.3405, 0.2003, 0.337], ["F", "4e", 0.4054, 0.6056, 0.8116]], "relaxed_in": "r²SCAN+U (U = 2.4 eV on Ni)", "starting_structure": "a calculated one from the Materials Project"}, "values": {"refractive_index_at_long_wavelengths": 1.56, "electronic_permittivity": 2.44, "refractive_index_at_589_nm": 1.59, "refractive_index_at_589_nm_by_polarisation": {"along c": 1.51, "perpendicular to the bc plane": 1.62, "along b": 1.63}, "birefringence_at_long_wavelengths": 0.11, "birefringence_at_589_nm": 0.124, "abbe_number": 29, "onset_of_direct_absorption_at_1_per_μm_eV": 3.75, "onset_above_band_gap_eV": 0.24, "onset_of_direct_absorption_at_10_per_μm_eV": 5.16, "direct_absorption_at_589_nm_per_μm": 0, "efficiency_of_an_ideal_solar_cell_0.5_μm_thick_by_direct_absorption_percent": 0.5}, "ground_state": {"method": "r²SCAN+U", "program": "dft", "energy_above_hull_meV_per_atom": 0, "magnetic_order": "antiferromagnetic"}, "notes_on_the_results": {"notes": ["Every transition is moved up by 1.85 eV, which makes the least direct gap 3.52 eV, as in HSE06. That is also its band gap, to within 0.02 eV.", "The transition across r²SCAN+U's least direct gap, at the zone-boundary point k = (0.5, 0, −0.5), is forbidden or nearly so: its Kane energy 2|p|²/m is under 0.01 eV. The first transition at that point whose mean Kane energy is 1 eV or more lies 2.33 eV higher.", "Some polarisation reaches 1 per μm at 3.66 eV, and at 5.11 eV all of them do, a spread of 1.45 eV. The first polarisation lies perpendicular to the bc plane and the last along c, 89° apart. In between, the strongest absorption falls back to 0.05 per μm, at 4.08 eV.", "Up to 11 eV, the mean ε₂, smoothed by 0.1 eV, has 5 peaks, of which the lowest in energy and the most prominent are 0.37 at 4.7 eV, 2.0 at 5.9 eV, 3.1 at 6.9 eV and 1.8 at 8.3 eV.", "The shift exceeds the gap that it corrects, so the strength of the absorption near the edge is uncertain. Where that absorption is strong, the index is uncertain too, even at long wavelengths. In a magnet one shift for all transitions is crude, and those within an ion's own shell, which colour many such crystals, are missing."]}, "run_times": {"this_property": ["HSE06 single point with band energies (28 atoms, 24 k-points, bands at 7 k-points, spin-polarised): 2.4 min on 16 vCPUs (Intel Xeon).", "r²SCAN+U single point with independent-particle optics (28 atoms, 108 k-points, 248 bands, k·p interpolation between the k-points, spin-polarised): 4.8 min on 16 vCPUs (Intel Xeon).", "r²SCAN+U single point with independent-particle optics (28 atoms, 108 k-points, 1 k-point for the optics, 80 empty bands, spin-polarised): 3.7 min on 16 vCPUs (Intel Xeon).", "Together these used 2.9 vCPU-hours."]}}